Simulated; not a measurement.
{"formula": "MnV4Se8", "space_group": "F-43m", "property": "magnetocrystalline anisotropy and orbital moments", "method": {"name": "r²SCAN with spin–orbit coupling, by second variation with a local stand-in for r²SCAN's exchange–correlation kernel in the spins' response", "program": "dft", "known_error": "Our tests hardly cover such a crystal, and so don't give its error."}, "notes": ["The crystal and its order are cubic, so to second order in the coupling no direction is favoured. The fourth-order constant that is left isn't calculated.", "Orbital moments are means over a site's atoms, within atomic spheres, in second variation, and positive where parallel to the atom's spin.", "The finest k-mesh has 64 points, with 154 empty bands and a smearing of 0.05 eV.", "An element's sites are numbered as they come in the structure.", "The remaining notes are on the crystal's structure and ground state.", "r²SCAN can choose the wrong magnetic order, or give one to a crystal that really has none."], "caution": "Some of these results are doubtful; see the notes after them.", "structure": {"cell": {"a": 10.332}, "sites": [["Mn", "4a", 0, 0, 0], ["V", "16e", 0.3902, 0.3902, 0.3902], ["Se", "16e", 0.137, 0.137, 0.137], ["Se", "16e", 0.6271, 0.6271, 0.6271]], "relaxed_in": "r²SCAN", "starting_structure": "a calculated one from the Alexandria database"}, "values": {"anisotropy_constant_MJ_per_m3": null, "spin_magnetisation_T": 0.46, "orbital_moments_μB": {"spins along a": {"Mn": 0.011, "V": -0.014, "Se1": 0.005, "Se2": 0.006}}}, "ground_state": {"method": "r²SCAN", "program": "dft", "energy_above_hull_meV_per_atom": 0, "magnetic_order": "ferromagnetic"}, "notes_on_the_results": {"notes": ["These values may be far off, even in sign, since it is an insulator whose V has 1 of one spin's d orbitals, and none of the other's, over 80% full.", "Spin–orbit coupling is added to the collinear state by second variation. In r²SCAN the spin moments within atomic spheres are Mn 4.08, V 1.64, Se1 −0.11, Se2 −0.15 μB. Without spin–orbit coupling, and on a rough k-mesh, the gap is about 0.4 eV.", "The remaining notes are on the crystal's structure and ground state.", "Without a U, the gap in r²SCAN of a compound with moments on an open d shell can be several times too narrow."]}, "run_times": {"this_property": ["r²SCAN single point with force-theorem magnetic anisotropy (13 atoms, 4×4×4 k-mesh, spin-polarised): 85 s on 4 vCPUs (AMD EPYC)."]}}